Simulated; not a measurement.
{"formula": "Tl2PrNdS4", "space_group": "P2/m", "property": "relaxed structure and formation energy", "method": {"name": "r²SCAN+rVV10", "program": "our DFT code"}, "notes": ["A learned potential took the relaxation's first steps, and DFT finished it. No distortion of lower symmetry was looked for, except any that an order of spins or orbitals brings, so the crystal may be unstable against one.", "The values with spin–orbit coupling rest on a further run, with no atom moved. All the others leave it out. In our tests on six compounds, our DFT code and VASP differed by 0.01 eV per atom on average in the coupling's effect on the formation energy.", "The hull is built from a list of measured and predicted phases of these elements, in the same method. Most of those were relaxed by a learned potential and then loosely by DFT, which in a few left the potential's cell as it was.", "A label such as Tl1 counts that element's sites, in the structure's order.", "Our list of phases has no other structure of this formula, so none was compared.", "Pr and Nd are calculated as trivalent, with their 4f electrons held in the core, so those moments and levels are left out. Their PAW files are pslibrary's, regenerated with an added f projector that was set by agreement with VASP.", "Holding 4f in the core leaves false steps in formation energy from one lanthanide to the next. The energy above the hull mostly cancels these steps. A frozen 4f shell overstates the lanthanides' contraction. In our r²SCAN tests against measured cells, insulators' volumes were typically 2% too large with Pr or Nd and 1 to 2% too small with Dy to Tm, against 0.5% too large with Y, La or Lu.", "The gap in r²SCAN+rVV10 is typically 20 to 30% too narrow, by our tests.", "Its values with spin–orbit coupling are our DFT code's without it, plus the changes that VASP finds in r²SCAN, since our DFT code can't add it with our PAW files that hold 4f electrons in the core."], "structure": {"cell": {"a": 7.212, "b": 4.164, "c": 7.804, "beta": 107.94}, "sites": [["Tl", "1a", 0, 0, 0], ["Tl", "1e", 0.5, 0.5, 0], ["Pr", "1f", 0, 0.5, 0.5], ["Nd", "1g", 0.5, 0, 0.5], ["S", "2m", 0.2382, 0, 0.7088], ["S", "2n", 0.2659, 0.5, 0.2921]], "relaxed_in": "r²SCAN+rVV10", "before_relaxation": {"source": "a calculated one from the Alexandria database", "space_group": "P2/m", "cell": {"a": 7.276, "b": 4.2, "c": 7.876, "beta": 107.92}, "sites": [["Tl", "1a", 0, 0, 0], ["Tl", "1e", 0.5, 0.5, 0], ["Pr", "1f", 0, 0.5, 0.5], ["Nd", "1g", 0.5, 0, 0.5], ["S", "2m", 0.2368, 0, 0.7055], ["S", "2n", 0.2668, 0.5, 0.2953]]}}, "values": {"formation_energy_eV_per_atom": -1.673, "energy_above_hull_meV_per_atom": 0, "band_gap_eV": 1.71, "gap_is_direct": false, "least_direct_gap_eV": 1.81, "density_g_per_cm3": 6.12, "volume_Å3_per_atom": 27.87, "magnetic_order_without_4f_moments": "none", "formation_energy_with_spin_orbit_eV_per_atom": -1.638, "band_gap_with_spin_orbit_eV": 1.7, "least_direct_gap_with_spin_orbit_eV": 1.8, "dimensions_of_bonding": 3, "is_polar": false, "nearest_neighbours_Å": {"Nd–S": 2.85, "Pr–S": 2.87, "Tl–S": 3.23}, "neighbours": {"Tl1": "6 S at 3.24 Å [TlS₆ octahedron, angles 80 to 100°]", "Tl2": "6 S at 3.23 Å [TlS₆ octahedron, angles 80 to 100°]", "Pr": "6 S at 2.87 Å [PrS₆ octahedron, angles 86 to 94°]", "Nd": "6 S at 2.85 Å [NdS₆ octahedron, angles 86 to 94°]", "S1": "1 Nd at 2.85 Å, 2 Pr at 2.87 Å and 3 Tl (2 at 3.23 and 1 at 3.24 Å)", "S2": "2 Nd at 2.85 Å, 1 Pr at 2.87 Å and 3 Tl (1 at 3.23 and 2 at 3.24 Å)"}, "lowest_mixture_of_other_formulas": [{"formula": "TlNdS2", "space_group": "R-3m", "share_of_atoms": 0.5, "formation_energy_eV_per_atom": -1.681, "structure_is_from": "the Materials Project"}, {"formula": "TlPrS2", "space_group": "R-3m", "share_of_atoms": 0.5, "formation_energy_eV_per_atom": -1.665, "structure_is_by_analogy": true}], "energy_above_that_mixture_meV_per_atom": 0}, "notes_on_the_results": {"notes": ["Through its 6 S, Tl1 shares edges with 6 Tl, 4 Pr and 2 Nd, and corners with 6 Nd. Through its 6 S, Tl2 shares edges with 6 Tl, 2 Pr and 4 Nd, and corners with 6 Pr. Through its 6 S, Pr shares edges with 6 Tl, 2 Pr and 4 Nd, and corners with 6 Tl. Through its 6 S, Nd shares edges with 6 Tl, 4 Pr and 2 Nd, and corners with 6 Tl.", "The formation energy is relative to hcp Tl, double hcp Pr, double hcp Nd and orthorhombic S₈.", "No moments survive from a start with parallel spins.", "The band gap is indirect, from the zone-boundary point k = (0, 0, 0.5) to the zone-boundary point k = (0.5, 0.5, −0.5). The least direct gap lies at the zone-boundary point k = (0, 0, 0.5). Here k is in the reciprocal axes of the conventional cell.", "In VASP's r²SCAN, the gap with spin–orbit coupling is 1.76 eV, against 1.77 eV without it."], "on_the_method": {"known_error": "On compounds with a large volume per atom in our tests, it missed measured formation enthalpies by 0.06 eV per atom and volumes by 1.7% on average. Its competing phases and elements may have used any of our builds. Put on one zero, their energies agreed within 0.13 meV per atom in nine of ten, but about one magnetic run in fifty ended in another state."}}, "run_times": {"relaxation_and_ground_state": ["The learned potential PET-OMat, first guess at the structure, which DFT may not use (8 atoms): 8 s on 4 vCPUs (AMD EPYC).", "Our DFT code, r²SCAN+rVV10 single point (8 atoms, 48 k-points, spin-polarised): 25 s on 4 vCPUs (Intel Xeon).", "Our DFT code, r²SCAN+rVV10 relaxation (8 atoms, 48 k-points, 6 steps): 38 s on 4 vCPUs (Intel Xeon).", "Our DFT code, r²SCAN+rVV10 relaxation (8 atoms, 168 k-points, 2 steps): 13 s on 16 vCPUs (Intel Xeon).", "Our DFT code, r²SCAN+rVV10 single point with band energies (8 atoms, 48 k-points, bands at 112 k-points): 9 s on 16 vCPUs (Intel Xeon).", "Our DFT code, r²SCAN+rVV10 single point with band energies (8 atoms, 48 k-points, bands at 33 k-points): 25 s on 4 vCPUs (Intel Xeon)."]}}